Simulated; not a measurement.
{"property": "adsorption energy", "adsorbate": "XeF2", "adsorbate_name": "xenon difluoride", "adsorbate_formula": "F2Xe", "surface": "bare β-Ga₂O₃(010)", "series": ["Adsorption of fluorinating gases on bare β-Ga₂O₃(010), changing the gas", "Adsorption of XeF2 on bare oxides, changing the oxide", "Adsorption of XeF2 on β-Ga₂O₃(010), changing how the surface is ended"], "definition": "The energy of the slab with one adsorbate, less those of the relaxed clean slab and the free adsorbate, so that a negative one means binding. It has no zero-point, thermal or spin–orbit term.", "method": "Plane-wave PAW DFT, with a dipole correction and Gaussian smearing of 0.01 eV, extrapolated to none. r²SCAN+rVV10 relaxed the slabs at a cutoff of 570 eV with the Γ point. rev-vdW-DF2, RPBE-D3, HSE06-D3 and ωB97M-V are self-consistent single points on those structures, at 510 eV (570 for ωB97M-V). D3 is the dftd3 library's, with zero damping for RPBE and Becke–Johnson damping for HSE06. The free adsorbate is in a box, at Γ. The DFT code's cutoffs are the middle of a smooth edge, and its single points have its search for lower electronic states. The slab's runs have no spin, and that with the adsorbate was tested for a magnetic state.", "slab": "The slab was cut from the bulk crystal, with 6 planes, of which the lowest 2 are held. Its back is bare and relaxed. Its cell has 48 Ga and 72 O, and one adsorbate on one side, which is 0.73 per nm².", "search": "The learned potential PET-MAD with D3 proposed poses from 80 starts and 24 further moves, and a second search proposed other sites for a product. DFT took a few steps in 13 trials, and went on to relax 6. The search was for the whole molecule, and didn't look for its reactions, whose products may lie much lower. Starts were put in contact, so a barrier may lie between the gas and a structure here.", "known_errors": "Against 25 measured energies of small molecules on bare MgO, TiO₂ and ZnO, r²SCAN+rVV10 passed our check. It missed them by 0.12 eV on average (20% of their mean), always binding too strongly, and changes between like cases by 0.08 eV (23%). The other methods' errors in the energies were 9% in rev-vdW-DF2, 17% in RPBE-D3, 24% in HSE06-D3 and 19% in ωB97M-V. None of those adsorbates had F or Xe, so this case counts as unchecked. In 76 adsorptions of molecules on silicon and, less often, its oxide and nitride, mostly weak ones, the mean differences from our values corrected to CCSD(T) were 8% (0.05 eV) for r²SCAN+rVV10, 10% for rev-vdW-DF2, 12% for ωB97M-V, 15% for RPBE-D3 and 17% for HSE06-D3. In 70 random cases, two searches that were at least as thorough as this one differed by over 0.05 eV in five (by up to 1.2 eV, or about 50%), and in a sixth only one of them found a minimum with the molecule whole. So a lower structure is missed in a few per cent or more. In 25 cases, 1.3 to 2 times the area moved the energy by 0.02 eV on average (1%), and 0.19 at most. In 27 cases on nine crystalline faces, a slab half as thick again moved it by 0.01 eV on average (1%) and 0.08 at most, but on rutile TiO₂(110) the thickness moved it by up to 0.3 eV (12%).", "notes": ["The energies here count from a higher, metastable form."], "adsorption_energy_eV": {"r²SCAN+rVV10": -1.18, "rev-vdW-DF2": -0.96, "RPBE-D3": -0.83, "HSE06-D3": -1.11, "ωB97M-V": -1.22}, "agreement": "The 5 functionals agree on the sign. They span 0.39 eV, or 33% of r²SCAN+rVV10's value.", "lower_product_from_another_start": {"about": "So in r²SCAN+rVV10 the whole adsorbate is at best metastable. The barrier to this wasn't calculated and may be high, and other products may lie lower.", "mesh": "This state may have a partly filled band, so it and the clean slab also had single points with a Γ-centred 3×3 mesh. Those raise its energy in r²SCAN+rVV10 by 0.18 eV (4% of the first value), and give the values here.", "binding": "It is split into Xe (with no bond to the surface) and 2 × F (bonded to the surface's Ga). Within the adsorbate 2 Xe–F bonds opened.", "energy_from_the_same_zero_eV": {"r²SCAN+rVV10": -4.62, "rev-vdW-DF2": -4.07, "RPBE-D3": -3.99, "HSE06-D3": null, "ωB97M-V": null}, "why_null": {"HSE06-D3": "It was run only on the first mesh, which is too coarse for this state.", "ωB97M-V": "This state may have a partly filled band, which a hybrid with full exchange at long range doesn't suit."}, "the_same_on_the_first_mesh_which_is_too_coarse_eV": {"r²SCAN+rVV10": -4.8, "rev-vdW-DF2": -4.24, "RPBE-D3": -4.16, "HSE06-D3": -3.63, "ωB97M-V": null}}, "log10_of_the_desorption_rate_per_s": {"about": "Only an estimate, which takes the binding energy for the barrier. Its prefactor of 1e16 per second is assumed, and could be off by two or three powers of ten. Each 0.1 eV of error in the energy is about another, and r²SCAN+rVV10 mostly binds too strongly, so the true rate is probably higher, and may lie outside the range. A reaction may come first.", "150 °C": {"r²SCAN+rVV10": 2, "range_over_the_functionals": [1, 6]}, "300 °C": {"r²SCAN+rVV10": 6, "range_over_the_functionals": [5, 9]}}, "in_r²SCAN+rVV10": {"geometry": {"about": "A bond here is a distance within 0.4 Å of the sum of two covalent radii, or 0.3 Å with H.", "binding": "1 of its F is bonded to 1 Ga of the surface.", "bonds_to_the_surface": {"adsorbate F (which had bonds to 1 Xe) to surface Ga (which had bonds to 3 O)": {"ang": [1.96], "bond_index_ICOBI": [0.34]}}, "height_of_its_lowest_F_over_the_outermost_O_ang": 1.33, "its_most_changed_bonds_free_and_adsorbed_ang": {"Xe–F": [[1.993, 2.132], [1.993, 1.953]]}, "largest_move_in_the_slab_but_for_H_ang": {"Ga": 0.32}, "shortest_distance_to_its_periodic_images_ang": 9.83}, "parts_of_the_energy_eV": {"straining_the_slab": 0.22, "straining_the_adsorbate": 0.17, "joining_the_two_in_those_shapes": -1.57}, "rVV10's_term_within_the_whole_eV": -0.21, "bader_charges_e": {"net_on_the_adsorbate's_atoms": 0.02, "at_its_closest_bonds_before_and_after": {"adsorbate F (which had bonds to 1 Xe)": [-0.6, -0.68], "surface Ga (which had bonds to 3 O)": [1.85, 1.95]}}, "dipole_of_the_free_adsorbate_debye": 0.0, "shift_of_the_vacuum_level_on_adsorption_eV": -0.54, "vibrations": {"about": "Harmonic and unscaled. The slab is fixed but for atoms bonded to the adsorbate (unless 6.5 or more times as heavy as their partner), so some modes are partly the slab's. The zero-point change is with all of it fixed. The adsorbed list has only modes with over 12% of their kinetic energy on the adsorbate. Modes against the surface are rough, and those under 100 cm⁻¹ aren't listed.", "free_per_cm": [549, 508, 209, 208], "adsorbed_per_cm": [556, 447, 272, 202, 192, 116], "change_of_zero_point_energy_on_adsorption_eV": 0.02}, "structure": {"about": "In Å, from the slab's nearest atom, with z along the outward normal.", "cell_ang": [[11.595, 0.0, 0.0], [-2.913, 11.854, 0.0], [0.0, 0.0, 29.0]], "adsorbate": ["Xe 0.18 -2.52 2.90", "F 0.80 -3.69 4.34", "F -0.59 -1.13 1.49"], "nearest_atoms_of_the_slab": ["Ga 0.00 0.00 0.00", "O -1.48 1.06 0.07", "O -1.36 -3.56 0.21", "O -0.08 -1.19 -1.41", "O 1.29 -3.14 0.17", "O 1.61 0.65 0.21", "Ga -2.88 -2.67 -0.18", "Ga 0.17 -3.10 -1.33", "O -2.74 -1.30 -1.38", "Ga -2.97 0.65 -1.28"]}}, "orbital_levels_from_the_vacuum_eV": {"about": "A thin slab's edges differ from a thick crystal's, and may be those of either face. An empty level within 1.2 eV of the vacuum is left out.", "r²SCAN+rVV10": {"clean_slab_over_the_whole_zone": {"highest_filled": -6.41, "lowest_empty": -4.49}, "free_adsorbate": {"highest_filled": -8.55, "lowest_empty": -3.85}, "with_the_adsorbate_on_the_mesh": {"highest_filled": -5.87, "lowest_empty": -5.27, "shares_of_those_on_the_adsorbate": [0.0, 0.93]}}, "HSE06": {"clean_slab_over_the_whole_zone": {"highest_filled": -7.19, "lowest_empty": -4.08}, "free_adsorbate": {"highest_filled": -9.5, "lowest_empty": -3.48}, "with_the_adsorbate_on_the_mesh": {"highest_filled": -6.62, "lowest_empty": -4.88, "shares_of_those_on_the_adsorbate": [0.0, 0.94]}}}, "runs_below": "They are those on the slab with its adsorbate, and any that ran out of memory. The references' had like inputs, and are left out with their warnings. The first steps were stopped after six on purpose, which the DFT code can call a failure.", "run_times": ["search for poses with the learned potential PET-MAD-S 1.6.0 and D3 (123 atoms): 788 s on 16 vCPUs (AMD EPYC).", "r²SCAN+rVV10 first steps from several poses in the DFT code, 4 runs (123 atoms): 197 to 496 s each on 8 vCPUs (AMD EPYC, Intel Xeon).", "r²SCAN+rVV10 relaxation, 7 runs (123 atoms): 70 to 397 s each on 8 vCPUs (AMD EPYC, Intel Xeon).", "relaxations with a learned potential, and not DFT (123 atoms): 20 s on one shared H100.", "r²SCAN+rVV10 forces at displaced structures, for vibrations, in the DFT code (123 atoms): 1,062 s on 8 vCPUs (AMD EPYC).", "r²SCAN+rVV10 single point, 4 runs (123 atoms): 209 to 1,189 s each on 8 vCPUs (AMD EPYC).", "rev-vdW-DF2 and RPBE single points, 2 runs (123 atoms): 110 to 1,428 s each on 8 vCPUs (Intel Xeon).", "HSE06 single point (123 atoms): 1,600 s on 8 vCPUs (Intel Xeon).", "ωB97M-V single point (123 atoms): 2,477 s on 8 vCPUs (Intel Xeon).", "HSE06 single point (123 atoms): 5,569 s on 16 vCPUs (AMD EPYC).", "ωB97M-V single point (123 atoms): 18,310 s on 16 vCPUs (Intel Xeon).", "r²SCAN+rVV10 single point (123 atoms): 2,329 s on 32 vCPUs (Intel Xeon).", "rev-vdW-DF2 single point (123 atoms): 667 s on 32 vCPUs (AMD EPYC).", "RPBE single point (123 atoms): 1,329 s on 32 vCPUs (Intel Xeon)."]}